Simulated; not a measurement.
{"formula": "Li4WO5", "space_group": "P-1", "property": "point defect", "of": {"defect": "Ta on W's site"}, "method": {"name": "DD-RSH-CAM supercell at one k-point, with the atoms held where r²SCAN left them after a search in PBEsol, and corrected for its size", "program": "VASP 6.6.1, with our DFT code for the band gap and the permittivities, and pydefect 0.10.1 for the correction", "known_error": "Four deep acceptors' levels were 0.4 to 1.2 eV deeper than measured."}, "notes": ["Charges from +3 to −1 were calculated, in a supercell of 100 atoms whose images lie 10.1 Å apart. There, at one mean-value k-point, away from Γ, VASP relaxed 16 defect structures with PBEsol, and then, with r²SCAN, the best at each charge that the defect held. A relaxation stops, often at its first step in the second functional, once it is predicted to gain under 4 meV more in the first or 8 meV in the second, and that gain is counted. One that runs out of steps may have up to 50 meV left. The size correction (after Kumagai and Oba) uses a static permittivity of 15 to 23 by axis.", "VASP then ran DD-RSH-CAM on five of the defect's structures and on the perfect cell, with the atoms held. Those are the states that were stable in r²SCAN or might become so, with any other spin that lay lowest in PBEsol but that neither of the two could hold, and the hybrid hasn't tested any other charge. The valence-band top is the perfect cell's highest level, moved by r²SCAN's step from its k-point to the true top, and the gap of 6.6 eV is DD-RSH-CAM's by our DFT code. These values leave out spin–orbit coupling, which narrows the ground state's gap by 0.07 eV. DD-RSH-CAM's share of exact exchange falls from 100% at short range to 27% at long range, which is the inverse of the crystal's electronic permittivity, and is half way between at 0.3 Å. Where a band edge is made of d levels whose shell isn't full, DD-RSH-CAM's gap can be far too wide: by 1 to 3 eV in the monoxides from MnO to NiO (Liu et al., 2020, J. Phys.: Condens. Matter 32, 015502). In our tests it is 0.7 eV too wide in TiO₂, whose shell is empty, and in LiCoO₂, whose cobalt has no moment, it is 6.5 eV where HSE06 gives 4.2.", "Where Ta has a partly filled d or f shell, its levels are less sure, since its structures and spins come from semilocal functionals, and a hybrid too can misplace such a shell.", "This Ta has no valence electron left to give once the defect's charge is −1, so at +1 the further holes are on the host's atoms. Only the nearest neighbours are listed, so longer bonds may be left out.", "Spin–orbit coupling is left out, though it is strong in the 5d shell of Ta, so any level or spin that involves that shell is less sure.", "The remaining notes are on the crystal's structure and ground state.", "In a wide-gap oxide of Ti, V, Nb, Ta, Mo or W, the gap in r²SCAN is typically 0 to 15% below the measured edge of absorption, by our tests."], "caution": "Some of these results are doubtful; see the notes after them.", "values": {"host_band_gap_eV": 6.64, "stable_charges": null, "transition_levels": [{"charges": "+2/+1", "above_valence_band_eV": null, "below_conduction_band_eV": null}, {"charges": "+1/0", "above_valence_band_eV": null, "below_conduction_band_eV": null}, {"charges": "0/-1", "above_valence_band_eV": 2.29, "below_conduction_band_eV": 4.35}]}, "structure": {"cell": {"a": 5.059, "b": 5.094, "c": 7.703, "alpha": 108.5, "beta": 101.8, "gamma": 101.29}, "sites": [["Li", "1a", 0, 0, 0], ["Li", "1f", 0.5, 0, 0.5], ["Li", "2i", 0.0703, 0.1929, 0.6977], ["Li", "2i", 0.1945, 0.3846, 0.3893], ["Li", "2i", 0.2788, 0.5965, 0.0982], ["W", "2i", 0.3917, 0.7795, 0.7821], ["O", "2i", 0.0737, 0.6094, 0.8451], ["O", "2i", 0.1663, 0.8118, 0.5722], ["O", "2i", 0.2779, 0.0107, 0.249], ["O", "2i", 0.3684, 0.1752, 0.9583], ["O", "2i", 0.4494, 0.4313, 0.664]], "relaxed_in": "r²SCAN", "starting_structure": "a calculated one from the Open Quantum Materials Database"}, "ground_state": {"method": "r²SCAN", "program": "our DFT code", "energy_above_hull_meV_per_atom": 0, "magnetic_order": "none"}, "notes_on_the_results": {"notes": ["The study in r²SCAN has these doubts. The closed shell at a charge of +1 came out unstable beside a stable open one, from whose structure it wasn't started. So a lower form or spin of it may have been missed, and its energy and levels aren't settled. By this method a hole also traps itself in the perfect crystal, by 0.96 eV, so no more than the rest of its depth binds it to the defect. The hybrid ran only on its structures, so a level beside a charge of +1 isn't settled here either.", "As the Fermi level rises through the gap, the defect's charge seems to go from +2 to +1, then 0, then −1. (+2/+1) isn't settled, and came out 1.46 eV above the valence-band top and 5.18 eV below the conduction-band bottom. (+1/0) isn't settled, and came out 1.58 eV above the valence-band top and 5.06 eV below the conduction-band bottom. (0/−1) lies 2.29 eV above the valence-band top and 4.35 eV below the conduction-band bottom.", "Counting from the valence-band top, the study from r²SCAN's energies, in HSE06's gap of 5.1 eV, has (+2/0) unsettled at 0.20 eV; (0/−1) at 1.48 eV. That puts (0/−1) 3.58 eV below HSE06's conduction-band bottom. That study's energy at a charge of 0 isn't plain r²SCAN's, whose self-interaction tends to spread a carrier. The trapped hole's energy is taken from its orbital, as calculated in the same structure without that carrier. Not all of that study's levels are settled.", "At a charge of −1, it has 6 O at 1.90 to 2.14 Å, where W had 6 O at 1.83 to 2.08 Å. At a charge of 0, with one unpaired electron and 73% of the atoms' spin on one O, it has 6 O at 1.88 to 2.12 Å, where W had 6 O at 1.83 to 2.08 Å. At a charge of +1, it has 6 O at 1.90 to 2.07 Å, where W had 6 O at 1.83 to 2.08 Å, and lies 0.4 Å off the site, and two O have formed a bond of 1.55 Å. At a charge of +2, with one unpaired electron and 85% of the atoms' spin on two O, it has 6 O at 1.87 to 2.17 Å, where W had 6 O at 1.83 to 2.08 Å, and lies 0.5 Å off the site, and one O atom has moved 0.9 Å off its site, and two O have formed a bond of 1.39 Å.", "At a charge of +2, DD-RSH-CAM leaves a force of 2.2 eV/Å, net of any in the perfect cell, on an atom, so that state might gain up to some tenths of an eV by relaxing. With self-interaction taken out, the study in r²SCAN traps a hole 1.48 eV from the valence-band top, at a charge of 0. Methods can differ by half an eV or more on such a carrier, even on one structure.", "The remaining notes are on the crystal's structure and ground state.", "Learned potentials relaxed some other structures of this formula and put them higher, and DFT didn't calculate them, so one may still be lower."]}, "run_times": {"this_property": ["Our DFT code, r²SCAN DFPT permittivity and Born charges with their ground state (20 atoms, 72 k-points, further k-points of its own for the field's response): 15 s on 16 vCPUs (AMD EPYC).", "Our DFT code, RPA@r²SCAN dielectric matrix at one q-point with its ground state (20 atoms, 4 k-points, 738 empty bands, 150 eV screening cutoff): 26 s on 16 vCPUs (Intel Xeon).", "Our DFT code, DD-RSH-CAM single point (20 atoms, 40 k-points): 74 s on 16 vCPUs (Intel Xeon).", "Our DFT code, DD-RSH-CAM's screened stand-in single point with band energies (20 atoms, 40 k-points, bands at 7 k-points): 90 s on 16 vCPUs (AMD EPYC).", "Our DFT code, r²SCAN single point (20 atoms, 72 k-points): 14 s on 4 vCPUs (AMD EPYC).", "Our DFT code, HSE06 single point with band energies (20 atoms, 40 k-points, bands at 7 k-points): 95 s on 16 vCPUs (AMD EPYC).", "Our DFT code, r²SCAN single point with band energies (20 atoms, 120 k-points, bands at 4 k-points): 5 s on 16 vCPUs (AMD EPYC).", "Our DFT code, r²SCAN DFPT Γ-point phonons, permittivity and Born charges with their ground state (20 atoms, 72 k-points, further k-points of its own for the field's response): 46 s on 16 vCPUs (AMD EPYC).", "pydefect, finite-size charge corrections, 28 runs: 2 to 4 s each on 4 vCPUs, summing to 63 s.", "Its runs, timed or not, include those on the perfect crystal, and the semilocal search for the defect's structures."]}}